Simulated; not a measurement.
{"material": "MgY on SiGe(001)", "family": "metallic compounds on silicon and germanium", "design": {"semiconductor": "SiGe", "face": "(001)", "contact": "MgY"}, "name": "MgY on SiGe(001)", "semiconductor": "SiGe", "semiconductor_face": "(001)", "contact": "MgY", "contact_structure": "relaxed from COD 1539461", "contact_space_group": "Pm-3m", "spin": "none, so any magnetic order is left out", "terminating_element": null, "segregated_element": null, "method": "Periodic cells of alternating semiconductor and contact, each with two interfaces and its own orientation of the contact, which takes the strain. The learned potential PET-MAD chose each cell's endings and arrangement. Our DFT code then relaxed all but the semiconductor's middle in r²SCAN (PAW, 480 eV). A barrier joins r²SCAN's Fermi level to the bulk's HSE06 band edges through the electrostatic potential in that middle, with spin–orbit coupling in the valence edge. It and the interface energy are means of the cell's two interfaces. The interface energy is against the bulk semiconductor and the strained contact, whose strain energy is the learned potential's, at the chemical potentials given, which are in the middle of any range that is left free, and against the pure element for any added atoms. That with no reservoir has each cell at the potentials that favour it least, of those that the two crystals allow. A relaxation has settled once its forces are under 0.12 eV/Å and the next step promises under 0.03 eV, or once they are under 0.35 eV/Å and two steps have gained under 0.03 eV.", "check_against_measurements": {"summary": "This method failed its comparison with measurements on such contacts. Against published barriers of 12 compound contacts on Si and Ge, half of them sputtered nitrides and most with one reading, it was 0.30 eV off (root mean square). The difference between two contacts was 0.36 eV off, which is worse than the 0.26 eV of predicting none, and had the right sign in only 7 of 18 pairs that differ by 0.2 eV or more. Three of the nitrides, including the worst miss, had an amorphous layer at the interface, which the calculation lacks, but it fails without them too. SiGe and interface energies are unchecked. So these values are this method's, and aren't known to be a real contact's.", "properties": {}}, "notes": ["every interface is clean and at 0 K; the search lets the outer 3 to 4 Å of each crystal mix, which for a reactive metal can take up most or all of the contact, as that may be only 11 Å thick", "the search is short and can miss the lowest arrangement, and the barriers have no image lowering or band bending", "the k-mesh is shifted to leave out the zone's centre, so states at a band's very edge aren't sampled; a negative barrier means that the Fermi level lies in the band, and its size is rough", "VASP supplied the band edges' small steps from the k-mesh to the true extrema, and the spin–orbit shift", "SiGe is an ordered crystal, which stands for the alloy with equal parts"], "caution": "Some of these results are doubtful; see the notes after them.", "electron_barrier_eV": 0.32, "hole_barrier_eV": 0.71, "hse06_band_gap_eV": 1.03, "interface_energy_J_per_m2": -1.14, "interface_energy_with_no_reservoir_J_per_m2": -1.05, "values_are": "means over the cells", "cells_without_a_result": 0, "barrier_standard_error_eV": 0.07, "barrier_standard_error_is": "from the 0.14 eV by which such a contact's cells usually scatter", "chemical_potentials_against_the_elements_eV": {"Si": 0.01, "Ge": 0.01, "Mg": -0.13, "Y": -0.13}, "cells": [{"contact_face": "(111)", "contact_strains_percent": [2.7, -1.2], "area_angstrom2": 76.9, "formula": "Ge50Mg15Si45Y20", "electron_barrier_eV": 0.31, "hole_barrier_eV": 0.73, "interface_energy_J_per_m2": -1.21, "rough_electron_barriers_at_the_semiconductors_upper_and_lower_faces_from_the_field_in_its_middle_eV": [0.22, 0.4], "k_mesh": [6, 2, 1], "largest_force_eV_per_angstrom": 0.088, "relaxation_settled": true, "thickest_mixed_layer_angstrom": 4.9, "contact_atoms": 35, "contact_atoms_over_3.6_angstrom_from_the_semiconductors": 4, "structure_from_the_learned_potential": {"lattice_angstrom": [[3.921, 3.921, 0.0], [-11.762, 7.841, 0.0], [4.749, -3.731, 37.838]], "species": ["Y", "Y", "Ge", "Y", "Ge", "Ge", "Mg", "Mg", "Mg", "Ge", "Si", "Si", "Ge", "Y", "Y", "Si", "Si", "Y", "Si", "Y", "Y", "Ge", "Ge", "Ge", "Ge", "Ge", "Si", "Si", "Si", "Si", "Si", "Ge", "Ge", "Ge", "Ge", "Ge", "Si", "Si", "Si", "Si", "Si", "Ge", "Ge", "Ge", "Ge", "Ge", "Si", "Si", "Si", "Si", "Si", "Ge", "Ge", "Ge", "Ge", "Ge", "Si", "Si", "Si", "Si", "Si", "Ge", "Ge", "Ge", "Ge", "Ge", "Si", "Si", "Si", "Si", "Si", "Ge", "Ge", "Ge", "Ge", "Ge", "Si", "Si", "Si", "Si", "Si", "Ge", "Ge", "Ge", "Ge", "Ge", "Si", "Si", "Si", "Si", "Si", "Ge", "Ge", "Ge", "Ge", "Ge", "Si", "Si", "Si", "Si", "Si", "Y", "Y", "Mg", "Ge", "Y", "Ge", "Y", "Mg", "Ge", "Ge", "Ge", "Mg", "Y", "Y", "Mg", "Mg", "Mg", "Y", "Y", "Y", "Mg", "Mg", "Mg", "Y", "Y", "Y", "Mg", "Mg", "Mg"], "cartesian_positions_angstrom": [[-9.518, 7.578, -16.563], [-4.745, 6.096, -16.526], [-2.408, 4.422, -16.276], [0.463, 5.199, -15.862], [-4.114, 9.049, -15.941], [1.249, 2.433, -15.663], [-8.306, 11.481, -14.862], [-6.641, 8.364, -14.947], [-1.739, 7.33, -14.903], [-9.964, 8.738, -13.783], [-4.112, 7.54, -13.809], [-5.78, 5.867, -13.774], [-1.655, 2.083, -13.646], [-2.97, 4.76, -13.375], [-8.577, 6.415, -13.185], [-0.206, 6.023, -12.897], [-7.791, 9.404, -12.787], [0.957, 3.408, -12.689], [-0.202, 0.656, -12.006], [-2.135, 7.82, -11.551], [-5.838, 7.74, -11.384], [-7.835, 10.314, -10.515], [-3.886, 5.619, -10.547], [-0.019, 5.297, -10.466], [-7.87, 5.942, -10.416], [-0.047, 2.408, -10.216], [-2.005, 5.746, -9.082], [-5.88, 9.892, -9.063], [2.007, 2.066, -9.043], [-5.847, 5.815, -9.046], [-2.04, 1.958, -9.016], [-5.886, 7.859, -7.687], [-1.947, 7.756, -7.67], [-9.78, 7.915, -7.647], [1.993, 3.953, -7.586], [-2.006, 3.882, -7.586], [0.029, 0.018, -6.23], [-3.921, 7.837, -6.276], [-7.829, 7.839, -6.255], [-0.002, 3.918, -6.244], [-3.948, 3.919, -6.223], [0.0, 1.96, -4.852], [-7.841, 5.881, -4.852], [-7.841, 9.802, -4.852], [0.0, 5.881, -4.852], [-3.921, 5.881, -4.852], [-5.881, 9.802, -3.465], [-1.96, 5.881, -3.465], [-5.881, 5.881, -3.465], [1.96, 1.96, -3.465], [-1.96, 1.96, -3.465], [-9.802, 7.841, -2.079], [-5.881, 3.921, -2.079], [-5.881, 7.841, -2.079], [1.96, 3.921, -2.079], [-1.96, 3.921, -2.079], [-3.921, 7.841, -0.693], [0.0, 3.921, -0.693], [-3.921, 3.921, -0.693], [-7.841, 7.841, -0.693], [0.0, 0.0, -0.693], [-7.841, 5.881, 0.693], [0.0, 5.881, 0.693], [-3.921, 5.881, 0.693], [-7.841, 9.802, 0.693], [0.0, 1.96, 0.693], [-1.96, 5.881, 2.079], [1.96, 1.96, 2.079], [-1.96, 1.96, 2.079], [-5.881, 5.881, 2.079], [-5.881, 9.802, 2.079], [-5.881, 3.921, 3.465], [1.96, 3.921, 3.465], [-1.96, 3.921, 3.465], [-5.881, 7.841, 3.465], [-9.802, 7.841, 3.465], [0.0, 3.921, 4.852], [-7.841, 7.841, 4.852], [0.0, 0.0, 4.852], [-3.921, 3.921, 4.852], [-3.921, 7.841, 4.852], [0.015, 5.89, 6.271], [-7.885, 9.795, 6.227], [-0.004, 1.953, 6.28], [-3.862, 5.879, 6.206], [-7.863, 5.883, 6.238], [-5.833, 5.918, 7.524], [-5.949, 9.726, 7.605], [-1.95, 5.872, 7.667], [-1.953, 1.97, 7.699], [-9.797, 9.794, 7.686], [-5.904, 4.031, 8.934], [-9.854, 7.718, 9.01], [-5.83, 7.78, 9.015], [1.938, 3.933, 9.096], [-1.912, 3.926, 9.116], [-7.793, 7.021, 10.299], [-3.991, 4.169, 10.434], [-3.94, 8.357, 10.491], [-0.044, -0.071, 10.632], [0.059, 4.12, 10.697], [-9.557, 9.503, 11.245], [-2.07, 6.126, 11.299], [-5.809, 9.906, 12.118], [-0.459, 2.008, 11.866], [-5.479, 6.099, 12.06], [-7.672, 7.915, 12.592], [-3.008, 2.844, 12.799], [3.416, 3.66, 13.509], [-1.17, 5.102, 13.925], [-3.581, 5.615, 14.095], [-7.763, 5.88, 14.265], [-5.636, 3.868, 14.877], [0.203, 2.686, 14.659], [-6.538, 8.842, 15.051], [-9.594, 8.041, 15.235], [-4.429, 6.847, 16.34], [0.845, 5.595, 15.882], [-7.515, 5.98, 17.151], [-2.248, 4.708, 16.687], [3.141, 3.374, 16.724], [-6.593, 8.981, 18.419], [-5.221, 3.764, 18.021], [0.031, 2.725, 17.919], [-4.362, 6.936, 19.6], [1.101, 5.532, 19.037], [-9.734, 8.202, 18.698], [-7.68, 6.313, 20.388], [-1.894, 4.788, 19.905], [3.072, 3.115, 19.95]]}, "structure_relaxed_in_r2scan": {"lattice_angstrom": [[3.921, 3.921, 0.0], [-11.762, 7.841, 0.0], [4.742, -3.718, 37.826]], "species": ["Y", "Y", "Ge", "Y", "Ge", "Ge", "Mg", "Mg", "Mg", "Ge", "Si", "Si", "Ge", "Y", "Y", "Si", "Si", "Y", "Si", "Y", "Y", "Ge", "Ge", "Ge", "Ge", "Ge", "Si", "Si", "Si", "Si", "Si", "Ge", "Ge", "Ge", "Ge", "Ge", "Si", "Si", "Si", "Si", "Si", "Ge", "Ge", "Ge", "Ge", "Ge", "Si", "Si", "Si", "Si", "Si", "Ge", "Ge", "Ge", "Ge", "Ge", "Si", "Si", "Si", "Si", "Si", "Ge", "Ge", "Ge", "Ge", "Ge", "Si", "Si", "Si", "Si", "Si", "Ge", "Ge", "Ge", "Ge", "Ge", "Si", "Si", "Si", "Si", "Si", "Ge", "Ge", "Ge", "Ge", "Ge", "Si", "Si", "Si", "Si", "Si", "Ge", "Ge", "Ge", "Ge", "Ge", "Si", "Si", "Si", "Si", "Si", "Y", "Y", "Mg", "Ge", "Y", "Ge", "Y", "Mg", "Ge", "Ge", "Ge", "Mg", "Y", "Y", "Mg", "Mg", "Mg", "Y", "Y", "Y", "Mg", "Mg", "Mg", "Y", "Y", "Y", "Mg", "Mg", "Mg"], "cartesian_positions_angstrom": [[-9.547, 7.555, -16.583], [-4.804, 6.084, -16.496], [-2.485, 4.338, -16.227], [0.407, 5.181, -15.823], [-4.162, 9.027, -15.953], [1.218, 2.411, -15.675], [-8.325, 11.444, -14.867], [-6.673, 8.387, -14.947], [-1.738, 7.358, -14.883], [-9.96, 8.734, -13.821], [-4.112, 7.55, -13.803], [-5.779, 5.879, -13.721], [-1.647, 2.134, -13.734], [-2.974, 4.792, -13.327], [-8.584, 6.421, -13.213], [-0.218, 6.032, -12.881], [-7.818, 9.345, -12.726], [0.973, 3.395, -12.705], [-0.18, 0.656, -12.072], [-2.119, 7.838, -11.514], [-5.828, 7.741, -11.363], [-7.826, 10.324, -10.509], [-3.859, 5.634, -10.515], [-0.014, 5.257, -10.476], [-7.891, 5.946, -10.412], [-0.03, 2.375, -10.234], [-1.981, 5.749, -9.059], [-5.884, 9.892, -9.027], [2.012, 2.056, -9.033], [-5.854, 5.824, -9.032], [-2.034, 1.953, -9.034], [-5.893, 7.856, -7.671], [-1.938, 7.763, -7.666], [-9.783, 7.912, -7.63], [1.993, 3.953, -7.592], [-1.992, 3.873, -7.587], [0.025, 0.019, -6.228], [-3.917, 7.837, -6.275], [-7.833, 7.839, -6.247], [0.005, 3.915, -6.239], [-3.938, 3.918, -6.222], [0.0, 1.96, -4.852], [-7.841, 5.881, -4.852], [-7.841, 9.802, -4.852], [0.0, 5.881, -4.852], [-3.921, 5.881, -4.852], [-5.881, 9.802, -3.465], [-1.96, 5.881, -3.465], [-5.881, 5.881, -3.465], [1.96, 1.96, -3.465], [-1.96, 1.96, -3.465], [-9.802, 7.841, -2.079], [-5.881, 3.921, -2.079], [-5.881, 7.841, -2.079], [1.96, 3.921, -2.079], [-1.96, 3.921, -2.079], [-3.921, 7.841, -0.693], [0.0, 3.921, -0.693], [-3.921, 3.921, -0.693], [-7.841, 7.841, -0.693], [0.0, 0.0, -0.693], [-7.841, 5.881, 0.693], [0.0, 5.881, 0.693], [-3.921, 5.881, 0.693], [-7.841, 9.802, 0.693], [0.0, 1.96, 0.693], [-1.96, 5.881, 2.079], [1.96, 1.96, 2.079], [-1.96, 1.96, 2.079], [-5.881, 5.881, 2.079], [-5.881, 9.802, 2.079], [-5.881, 3.921, 3.465], [1.96, 3.921, 3.465], [-1.96, 3.921, 3.465], [-5.881, 7.841, 3.465], [-9.802, 7.841, 3.465], [0.0, 3.921, 4.852], [-7.841, 7.841, 4.852], [0.0, 0.0, 4.852], [-3.921, 3.921, 4.852], [-3.921, 7.841, 4.852], [0.006, 5.894, 6.267], [-7.893, 9.797, 6.217], [-0.0, 1.959, 6.277], [-3.876, 5.878, 6.202], [-7.866, 5.886, 6.237], [-5.843, 5.92, 7.52], [-5.959, 9.728, 7.581], [-1.968, 5.88, 7.652], [-1.956, 1.993, 7.677], [-9.79, 9.796, 7.68], [-5.915, 4.036, 8.931], [-9.872, 7.692, 9.009], [-5.854, 7.791, 9.002], [1.928, 3.969, 9.07], [-1.913, 3.944, 9.112], [-7.761, 6.977, 10.311], [-3.997, 4.218, 10.415], [-3.955, 8.388, 10.46], [-0.067, 0.042, 10.638], [0.066, 4.168, 10.652], [-9.442, 9.533, 11.06], [-2.071, 6.139, 11.331], [-5.83, 9.958, 12.171], [-0.279, 2.095, 11.934], [-5.453, 6.088, 12.118], [-7.684, 7.926, 12.575], [-2.961, 2.766, 12.748], [3.346, 3.596, 13.505], [-1.126, 4.992, 13.894], [-3.536, 5.526, 14.078], [-7.707, 5.868, 14.292], [-5.613, 3.827, 14.841], [0.198, 2.59, 14.747], [-6.592, 8.838, 15.06], [-9.589, 7.98, 15.327], [-4.432, 6.848, 16.269], [0.834, 5.576, 15.867], [-7.492, 5.952, 17.153], [-2.24, 4.713, 16.669], [3.121, 3.354, 16.748], [-6.614, 8.988, 18.414], [-5.212, 3.736, 18.002], [0.013, 2.7, 17.963], [-4.383, 6.909, 19.549], [1.107, 5.509, 19.018], [-9.742, 8.214, 18.715], [-7.724, 6.29, 20.376], [-1.883, 4.76, 19.867], [3.057, 3.119, 19.963]]}}, {"contact_face": "(110)", "contact_strains_percent": [2.7, -3.1], "area_angstrom2": 61.5, "formula": "Ge33Mg18Si33Y20", "electron_barrier_eV": 0.47, "hole_barrier_eV": 0.56, "interface_energy_J_per_m2": -1.17, "depth_of_the_deepest_atom_whose_bonding_differs_from_the_bulks_angstrom": 4.1, "k_mesh": [6, 2, 1], "largest_force_eV_per_angstrom": 0.067, "relaxation_settled": true, "thickest_mixed_layer_angstrom": 2.9, "contact_atoms": 38, "contact_atoms_over_3.6_angstrom_from_the_semiconductors": 13, "structure_from_the_learned_potential": {"lattice_angstrom": [[3.921, 3.921, 0.0], [-7.841, 7.841, 0.0], [3.855, -3.456, 38.376]], "species": ["Mg", "Mg", "Y", "Mg", "Y", "Y", "Si", "Mg", "Si", "Ge", "Mg", "Mg", "Y", "Y", "Ge", "Ge", "Y", "Y", "Si", "Si", "Si", "Si", "Ge", "Ge", "Ge", "Ge", "Si", "Si", "Si", "Si", "Ge", "Ge", "Ge", "Ge", "Si", "Si", "Si", "Si", "Ge", "Ge", "Ge", "Ge", "Si", "Si", "Si", "Si", "Ge", "Ge", "Ge", "Ge", "Si", "Si", "Si", "Si", "Ge", "Ge", "Ge", "Ge", "Si", "Si", "Si", "Si", "Ge", "Ge", "Ge", "Ge", "Si", "Si", "Si", "Si", "Ge", "Ge", "Ge", "Ge", "Mg", "Y", "Y", "Si", "Mg", "Si", "Y", "Y", "Mg", "Ge", "Si", "Ge", "Y", "Mg", "Y", "Mg", "Y", "Mg", "Y", "Y", "Y", "Mg", "Mg", "Mg", "Y", "Y", "Y", "Mg", "Mg", "Mg"], "cartesian_positions_angstrom": [[-2.9, 8.727, -15.327], [2.262, 3.581, -15.313], [-3.498, 5.5, -15.263], [-0.212, 6.207, -15.3], [-0.975, 3.046, -15.089], [-6.198, 8.073, -14.809], [0.872, 2.468, -13.014], [-4.225, 10.013, -12.973], [-3.103, 3.479, -13.083], [-3.845, 7.34, -12.993], [-1.405, 8.96, -12.504], [-1.468, 5.712, -12.436], [2.159, 4.981, -12.132], [-6.228, 8.252, -11.168], [-0.006, 2.968, -10.633], [-4.147, 10.241, -10.293], [-3.302, 3.781, -10.161], [-3.314, 7.411, -10.117], [-5.694, 5.842, -9.33], [-1.328, 5.69, -9.103], [0.951, 5.019, -9.515], [1.781, 2.048, -8.866], [-5.871, 7.751, -7.706], [-1.873, 3.698, -7.68], [-1.815, 7.798, -7.656], [1.876, 3.974, -7.53], [3.928, 3.929, -6.275], [-0.055, 3.904, -6.182], [-3.815, 3.942, -6.252], [-3.877, 7.834, -6.303], [0.0, 1.96, -4.852], [0.0, 5.881, -4.852], [-3.921, 5.881, -4.852], [-3.921, 9.802, -4.852], [-1.96, 9.802, -3.465], [1.96, 1.96, -3.465], [-1.96, 1.96, -3.465], [-1.96, 5.881, -3.465], [-5.881, 7.841, -2.079], [1.96, 3.921, -2.079], [-1.96, 3.921, -2.079], [-1.96, 7.841, -2.079], [-3.921, 3.921, -0.693], [-3.921, 7.841, -0.693], [3.921, 3.921, -0.693], [0.0, 3.921, -0.693], [-3.921, 5.881, 0.693], [-3.921, 9.802, 0.693], [0.0, 1.96, 0.693], [0.0, 5.881, 0.693], [-1.96, 1.96, 2.079], [-1.96, 5.881, 2.079], [-5.881, 5.881, 2.079], [1.96, 1.96, 2.079], [-1.96, 3.921, 3.465], [-1.96, 7.841, 3.465], [-5.881, 7.841, 3.465], [1.96, 3.921, 3.465], [3.921, 3.921, 4.852], [0.0, 3.921, 4.852], [0.0, 7.841, 4.852], [-3.921, 7.841, 4.852], [-0.001, 1.949, 6.292], [0.064, 5.865, 6.218], [-3.929, 5.885, 6.23], [-3.963, 9.818, 6.232], [-1.914, 5.799, 7.562], [-1.96, 1.968, 7.732], [-5.919, 6.073, 7.606], [-5.878, 9.692, 7.726], [-1.961, 7.886, 8.631], [2.056, 3.832, 9.032], [-2.037, 3.949, 9.242], [-5.847, 7.864, 9.389], [-3.834, 6.01, 10.102], [-3.342, 9.356, 10.491], [-0.516, 6.538, 10.488], [0.166, 3.587, 10.472], [-0.614, 0.815, 11.124], [-2.661, 7.012, 12.514], [-1.952, 4.049, 12.35], [-5.567, 7.673, 12.5], [0.792, 2.588, 12.969], [-4.817, 4.864, 12.496], [-4.412, 10.402, 12.826], [0.922, 5.224, 12.521], [2.64, 4.449, 14.76], [-3.57, 5.956, 14.893], [-2.856, 9.177, 14.774], [-6.019, 9.004, 15.376], [-0.41, 6.67, 14.58], [-0.79, 3.57, 15.36], [-4.815, 7.316, 17.762], [0.344, 2.184, 18.012], [-2.284, 4.789, 17.825], [-1.54, 7.966, 17.514], [-4.215, 10.65, 17.543], [0.996, 5.433, 17.507], [-2.851, 9.335, 20.293], [2.349, 4.121, 20.35], [-0.254, 6.759, 20.352], [-3.476, 6.086, 20.66], [-6.074, 8.616, 20.505], [-0.985, 3.6, 20.648]]}, "structure_relaxed_in_r2scan": {"lattice_angstrom": [[3.921, 3.921, 0.0], [-7.841, 7.841, 0.0], [3.891, -3.399, 38.376]], "species": ["Mg", "Mg", "Y", "Mg", "Y", "Y", "Si", "Mg", "Si", "Ge", "Mg", "Mg", "Y", "Y", "Ge", "Ge", "Y", "Y", "Si", "Si", "Si", "Si", "Ge", "Ge", "Ge", "Ge", "Si", "Si", "Si", "Si", "Ge", "Ge", "Ge", "Ge", "Si", "Si", "Si", "Si", "Ge", "Ge", "Ge", "Ge", "Si", "Si", "Si", "Si", "Ge", "Ge", "Ge", "Ge", "Si", "Si", "Si", "Si", "Ge", "Ge", "Ge", "Ge", "Si", "Si", "Si", "Si", "Ge", "Ge", "Ge", "Ge", "Si", "Si", "Si", "Si", "Ge", "Ge", "Ge", "Ge", "Mg", "Y", "Y", "Si", "Mg", "Si", "Y", "Y", "Mg", "Ge", "Si", "Ge", "Y", "Mg", "Y", "Mg", "Y", "Mg", "Y", "Y", "Y", "Mg", "Mg", "Mg", "Y", "Y", "Y", "Mg", "Mg", "Mg"], "cartesian_positions_angstrom": [[-2.902, 8.684, -15.31], [2.24, 3.562, -15.294], [-3.493, 5.471, -15.293], [-0.198, 6.204, -15.268], [-0.961, 3.012, -15.123], [-6.182, 8.061, -14.826], [0.865, 2.48, -13.007], [-4.22, 10.005, -12.973], [-3.074, 3.501, -13.053], [-3.869, 7.29, -12.966], [-1.409, 8.909, -12.546], [-1.486, 5.774, -12.412], [2.186, 4.972, -12.074], [-6.216, 8.249, -11.187], [0.014, 2.964, -10.551], [-4.149, 10.257, -10.266], [-3.314, 3.806, -10.199], [-3.294, 7.436, -10.107], [-5.719, 5.879, -9.269], [-1.347, 5.676, -9.061], [0.948, 5.043, -9.466], [1.788, 2.026, -8.856], [-5.886, 7.743, -7.679], [-1.872, 3.655, -7.686], [-1.813, 7.792, -7.654], [1.877, 3.957, -7.526], [3.918, 3.929, -6.257], [-0.055, 3.908, -6.181], [-3.799, 3.937, -6.25], [-3.88, 7.835, -6.289], [0.0, 1.96, -4.852], [0.0, 5.881, -4.852], [-3.921, 5.881, -4.852], [-3.921, 9.802, -4.852], [-1.96, 9.802, -3.465], [1.96, 1.96, -3.465], [-1.96, 1.96, -3.465], [-1.96, 5.881, -3.465], [-5.881, 7.841, -2.079], [1.96, 3.921, -2.079], [-1.96, 3.921, -2.079], [-1.96, 7.841, -2.079], [-3.921, 3.921, -0.693], [-3.921, 7.841, -0.693], [3.921, 3.921, -0.693], [0.0, 3.921, -0.693], [-3.921, 5.881, 0.693], [-3.921, 9.802, 0.693], [0.0, 1.96, 0.693], [0.0, 5.881, 0.693], [-1.96, 1.96, 2.079], [-1.96, 5.881, 2.079], [-5.881, 5.881, 2.079], [1.96, 1.96, 2.079], [-1.96, 3.921, 3.465], [-1.96, 7.841, 3.465], [-5.881, 7.841, 3.465], [1.96, 3.921, 3.465], [3.921, 3.921, 4.852], [0.0, 3.921, 4.852], [0.0, 7.841, 4.852], [-3.921, 7.841, 4.852], [-0.008, 1.948, 6.289], [0.058, 5.866, 6.204], [-3.932, 5.887, 6.245], [-3.969, 9.82, 6.229], [-1.9, 5.808, 7.549], [-1.982, 1.946, 7.711], [-5.933, 6.085, 7.597], [-5.884, 9.713, 7.714], [-1.889, 7.902, 8.616], [2.056, 3.839, 9.041], [-2.017, 3.949, 9.225], [-5.836, 7.883, 9.393], [-3.803, 6.012, 10.107], [-3.291, 9.34, 10.489], [-0.483, 6.554, 10.48], [0.147, 3.601, 10.448], [-0.611, 0.842, 11.094], [-2.652, 7.003, 12.49], [-1.932, 4.075, 12.348], [-5.549, 7.689, 12.477], [0.799, 2.599, 12.939], [-4.797, 4.879, 12.494], [-4.414, 10.416, 12.808], [0.976, 5.238, 12.525], [2.619, 4.417, 14.816], [-3.558, 5.99, 14.888], [-2.844, 9.216, 14.801], [-6.037, 9.002, 15.372], [-0.393, 6.686, 14.632], [-0.772, 3.539, 15.344], [-4.826, 7.319, 17.706], [0.35, 2.186, 18.009], [-2.3, 4.776, 17.756], [-1.566, 7.964, 17.573], [-4.215, 10.643, 17.606], [0.99, 5.43, 17.572], [-2.866, 9.342, 20.328], [2.36, 4.107, 20.4], [-0.262, 6.721, 20.398], [-3.501, 6.054, 20.601], [-6.081, 8.606, 20.456], [-1.003, 3.575, 20.607]]}}, {"contact_face": "(100)", "contact_strains_percent": [2.7, 2.7], "area_angstrom2": 61.5, "formula": "Ge36Mg12Si32Y18", "electron_barrier_eV": 0.17, "hole_barrier_eV": 0.86, "interface_energy_J_per_m2": -1.15, "k_mesh": [4, 4, 1], "largest_force_eV_per_angstrom": 0.065, "relaxation_settled": true, "thickest_mixed_layer_angstrom": 2.4, "contact_atoms": 30, "contact_atoms_over_3.6_angstrom_from_the_semiconductors": 12, "structure_from_the_learned_potential": {"lattice_angstrom": [[7.841, 0.0, 0.0], [0.0, 7.841, 0.0], [-1.966, -3.438, 36.391]], "species": ["Mg", "Mg", "Mg", "Mg", "Y", "Y", "Y", "Y", "Ge", "Ge", "Ge", "Ge", "Si", "Si", "Si", "Si", "Ge", "Ge", "Ge", "Ge", "Si", "Si", "Si", "Si", "Ge", "Ge", "Ge", "Ge", "Si", "Si", "Si", "Si", "Ge", "Ge", "Ge", "Ge", "Si", "Si", "Si", "Si", "Ge", "Ge", "Ge", "Ge", "Si", "Si", "Si", "Si", "Ge", "Ge", "Ge", "Ge", "Si", "Si", "Si", "Si", "Ge", "Ge", "Ge", "Ge", "Si", "Si", "Si", "Si", "Ge", "Ge", "Ge", "Ge", "Y", "Y", "Si", "Si", "Si", "Si", "Ge", "Ge", "Ge", "Ge", "Y", "Y", "Y", "Y", "Mg", "Mg", "Mg", "Mg", "Y", "Y", "Y", "Y", "Mg", "Mg", "Mg", "Mg", "Y", "Y", "Y", "Y"], "cartesian_positions_angstrom": [[3.922, 1.963, -13.383], [3.931, 5.884, -13.383], [0.0, 5.884, -13.383], [0.009, 1.963, -13.383], [5.885, 7.846, -11.425], [5.885, 3.924, -11.425], [1.965, 7.844, -11.425], [1.965, 3.925, -11.426], [7.846, 5.885, -10.506], [3.926, 1.965, -10.505], [7.847, 1.965, -10.506], [3.927, 5.885, -10.505], [5.888, 1.961, -9.032], [1.967, 5.882, -9.032], [1.967, 1.962, -9.032], [5.888, 5.882, -9.032], [1.963, 7.841, -7.63], [5.88, 7.842, -7.63], [1.963, 3.921, -7.63], [5.88, 3.921, -7.63], [3.92, 3.922, -6.245], [3.92, 0.001, -6.245], [-0.0, 3.922, -6.248], [-0.0, 0.001, -6.248], [3.921, 5.881, -4.852], [3.921, 1.96, -4.852], [0.0, 5.881, -4.852], [0.0, 1.96, -4.852], [5.881, 1.96, -3.465], [5.881, 5.881, -3.465], [1.96, 1.96, -3.465], [1.96, 5.881, -3.465], [5.881, 3.921, -2.079], [5.881, 0.0, -2.079], [1.96, 3.921, -2.079], [1.96, 0.0, -2.079], [0.0, 0.0, -0.693], [0.0, 3.921, -0.693], [3.921, 0.0, -0.693], [3.921, 3.921, -0.693], [0.0, 1.96, 0.693], [0.0, 5.881, 0.693], [3.921, 1.96, 0.693], [3.921, 5.881, 0.693], [1.96, 5.881, 2.079], [1.96, 1.96, 2.079], [5.881, 5.881, 2.079], [5.881, 1.96, 2.079], [1.96, 0.0, 3.465], [1.96, 3.921, 3.465], [5.881, 0.0, 3.465], [5.881, 3.921, 3.465], [3.921, 3.921, 4.852], [3.921, 0.0, 4.852], [7.841, 3.921, 4.852], [7.841, 0.0, 4.852], [3.923, 5.92, 6.242], [3.922, 1.919, 6.263], [7.842, 5.84, 6.263], [7.843, 1.999, 6.242], [1.947, 1.888, 7.678], [5.867, 5.809, 7.678], [1.976, 5.815, 7.678], [5.897, 1.894, 7.677], [6.47, 7.778, 8.978], [2.55, 3.858, 8.978], [1.354, 7.776, 8.98], [5.275, 3.855, 8.98], [7.836, 2.4, 10.386], [3.915, 6.321, 10.386], [5.843, 0.443, 11.27], [1.923, 4.364, 11.269], [5.9, 4.362, 11.276], [1.979, 0.442, 11.275], [5.787, 2.43, 12.717], [1.867, 6.35, 12.717], [2.038, 2.432, 12.717], [5.958, 6.352, 12.717], [3.913, 0.417, 13.574], [7.834, 4.338, 13.574], [3.914, 4.443, 13.591], [7.835, 0.522, 13.591], [1.988, 2.444, 15.581], [5.909, 6.365, 15.581], [5.845, 2.445, 15.582], [1.924, 6.365, 15.582], [7.832, 0.497, 17.472], [7.833, 4.391, 17.471], [3.912, 0.471, 17.471], [3.912, 4.418, 17.472], [1.97, 2.445, 19.29], [1.943, 6.366, 19.29], [5.864, 2.445, 19.29], [5.89, 6.365, 19.29], [7.836, 0.492, 21.12], [7.836, 4.4, 21.119], [3.915, 0.48, 21.119], [3.915, 4.413, 21.119]]}, "structure_relaxed_in_r2scan": {"lattice_angstrom": [[7.841, 0.0, 0.0], [0.0, 7.841, 0.0], [-1.97, -3.451, 36.428]], "species": ["Mg", "Mg", "Mg", "Mg", "Y", "Y", "Y", "Y", "Ge", "Ge", "Ge", "Ge", "Si", "Si", "Si", "Si", "Ge", "Ge", "Ge", "Ge", "Si", "Si", "Si", "Si", "Ge", "Ge", "Ge", "Ge", "Si", "Si", "Si", "Si", "Ge", "Ge", "Ge", "Ge", "Si", "Si", "Si", "Si", "Ge", "Ge", "Ge", "Ge", "Si", "Si", "Si", "Si", "Ge", "Ge", "Ge", "Ge", "Si", "Si", "Si", "Si", "Ge", "Ge", "Ge", "Ge", "Si", "Si", "Si", "Si", "Ge", "Ge", "Ge", "Ge", "Y", "Y", "Si", "Si", "Si", "Si", "Ge", "Ge", "Ge", "Ge", "Y", "Y", "Y", "Y", "Mg", "Mg", "Mg", "Mg", "Y", "Y", "Y", "Y", "Mg", "Mg", "Mg", "Mg", "Y", "Y", "Y", "Y"], "cartesian_positions_angstrom": [[3.917, 1.963, -13.418], [3.934, 5.884, -13.418], [-0.004, 5.884, -13.418], [0.013, 1.963, -13.418], [5.885, 7.845, -11.516], [5.885, 3.919, -11.512], [1.964, 7.84, -11.512], [1.964, 3.924, -11.516], [7.844, 5.882, -10.494], [3.923, 1.961, -10.495], [7.845, 1.961, -10.494], [3.924, 5.882, -10.494], [5.883, 1.961, -9.026], [1.963, 5.882, -9.026], [1.963, 1.962, -9.027], [5.883, 5.882, -9.027], [1.961, 7.842, -7.627], [5.883, 7.842, -7.626], [1.961, 3.922, -7.626], [5.883, 3.922, -7.627], [3.922, 3.921, -6.242], [3.922, 0.0, -6.242], [0.001, 3.921, -6.241], [0.001, -0.0, -6.241], [3.921, 5.881, -4.852], [3.921, 1.96, -4.852], [0.0, 5.881, -4.852], [0.0, 1.96, -4.852], [5.881, 1.96, -3.465], [5.881, 5.881, -3.465], [1.96, 1.96, -3.465], [1.96, 5.881, -3.465], [5.881, 3.921, -2.079], [5.881, 0.0, -2.079], [1.96, 3.921, -2.079], [1.96, 0.0, -2.079], [0.0, 0.0, -0.693], [0.0, 3.921, -0.693], [3.921, 0.0, -0.693], [3.921, 3.921, -0.693], [0.0, 1.96, 0.693], [0.0, 5.881, 0.693], [3.921, 1.96, 0.693], [3.921, 5.881, 0.693], [1.96, 5.881, 2.079], [1.96, 1.96, 2.079], [5.881, 5.881, 2.079], [5.881, 1.96, 2.079], [1.96, 0.0, 3.465], [1.96, 3.921, 3.465], [5.881, 0.0, 3.465], [5.881, 3.921, 3.465], [3.921, 3.921, 4.852], [3.921, 0.0, 4.852], [7.841, 3.921, 4.852], [7.841, 0.0, 4.852], [3.922, 5.918, 6.239], [3.921, 1.939, 6.248], [7.841, 5.86, 6.248], [7.842, 1.998, 6.239], [1.958, 1.93, 7.652], [5.879, 5.85, 7.652], [1.963, 5.852, 7.65], [5.884, 1.931, 7.65], [6.437, 7.833, 8.997], [2.517, 3.913, 8.997], [1.398, 7.832, 8.997], [5.318, 3.911, 8.997], [7.832, 2.359, 10.402], [3.912, 6.279, 10.402], [5.839, 0.393, 11.327], [1.918, 4.313, 11.327], [5.906, 4.314, 11.329], [1.986, 0.394, 11.329], [5.779, 2.372, 12.764], [1.858, 6.293, 12.764], [2.05, 2.373, 12.765], [5.97, 6.293, 12.765], [3.914, 0.331, 13.65], [7.834, 4.251, 13.65], [3.914, 4.395, 13.647], [7.834, 0.475, 13.647], [1.998, 2.408, 15.639], [5.918, 6.329, 15.639], [5.831, 2.408, 15.639], [1.91, 6.329, 15.639], [7.835, 0.485, 17.428], [7.835, 4.356, 17.433], [3.914, 0.435, 17.433], [3.914, 4.406, 17.428], [1.975, 2.428, 19.315], [1.934, 6.348, 19.316], [5.855, 2.428, 19.316], [5.896, 6.348, 19.315], [7.836, 0.484, 21.204], [7.836, 4.385, 21.204], [3.916, 0.464, 21.204], [3.916, 4.404, 21.204]]}}, {"contact_face": "(100)", "contact_strains_percent": [2.7, 2.7], "area_angstrom2": 76.9, "formula": "Ge44Mg15Si44Y23", "electron_barrier_eV": 0.33, "hole_barrier_eV": 0.7, "interface_energy_J_per_m2": -1.03, "depth_of_the_deepest_atom_whose_bonding_differs_from_the_bulks_angstrom": 4.0, "k_mesh": [4, 4, 1], "largest_force_eV_per_angstrom": 0.09, "relaxation_settled": true, "thickest_mixed_layer_angstrom": 5.1, "contact_atoms": 38, "contact_atoms_over_3.6_angstrom_from_the_semiconductors": 10, "structure_from_the_learned_potential": {"lattice_angstrom": [[3.921, 7.841, 0.0], [-7.841, 3.921, 0.0], [-2.462, 5.218, 37.447]], "species": ["Ge", "Mg", "Mg", "Mg", "Ge", "Mg", "Mg", "Y", "Si", "Ge", "Ge", "Y", "Y", "Y", "Y", "Y", "Si", "Si", "Si", "Si", "Ge", "Ge", "Ge", "Ge", "Ge", "Si", "Si", "Si", "Si", "Si", "Ge", "Ge", "Ge", "Ge", "Ge", "Si", "Si", "Si", "Si", "Si", "Ge", "Ge", "Ge", "Ge", "Ge", "Si", "Si", "Si", "Si", "Si", "Ge", "Ge", "Ge", "Ge", "Ge", "Si", "Si", "Si", "Si", "Si", "Ge", "Ge", "Ge", "Ge", "Ge", "Si", "Si", "Si", "Si", "Si", "Ge", "Ge", "Ge", "Ge", "Ge", "Si", "Si", "Si", "Si", "Si", "Ge", "Ge", "Ge", "Ge", "Ge", "Si", "Si", "Si", "Si", "Si", "Y", "Y", "Ge", "Ge", "Ge", "Ge", "Ge", "Si", "Si", "Si", "Si", "Y", "Y", "Y", "Y", "Y", "Mg", "Mg", "Mg", "Mg", "Mg", "Y", "Y", "Y", "Y", "Y", "Mg", "Mg", "Mg", "Mg", "Mg", "Y", "Y", "Y", "Y", "Y"], "cartesian_positions_angstrom": [[-1.708, 6.362, -17.243], [-5.201, 3.493, -15.931], [-3.652, 9.43, -15.922], [0.154, 2.809, -16.007], [2.198, 7.373, -15.536], [-2.765, 1.725, -16.395], [-2.697, 4.817, -15.17], [-0.64, 7.497, -14.862], [-7.518, 3.99, -14.424], [-3.566, 7.513, -14.035], [-0.205, 4.432, -13.987], [-5.878, 5.93, -13.141], [2.143, 5.876, -13.059], [-2.092, 9.804, -12.638], [-1.805, 2.025, -13.127], [-1.936, 5.901, -12.168], [-3.984, 3.902, -12.007], [0.19, 7.918, -11.997], [-4.066, 7.809, -11.61], [0.228, 3.95, -11.646], [0.013, 1.724, -10.61], [-4.001, 10.034, -10.485], [0.052, 9.824, -10.43], [-4.055, 5.736, -10.289], [0.175, 6.025, -10.305], [-1.88, 1.979, -9.088], [-2.0, 9.79, -9.109], [-1.943, 5.887, -9.032], [2.061, 5.919, -8.908], [-6.024, 5.839, -8.996], [-1.931, 3.915, -7.658], [-1.977, 7.857, -7.664], [1.978, 7.909, -7.598], [-5.898, 3.875, -7.635], [1.953, 3.898, -7.615], [-0.013, 7.854, -6.253], [-3.915, 3.916, -6.265], [-3.92, 7.836, -6.245], [0.009, 0.001, -6.223], [-0.002, 3.924, -6.234], [-3.921, 1.96, -4.852], [-3.921, 5.881, -4.852], [-3.921, 9.802, -4.852], [0.0, 1.96, -4.852], [0.0, 5.881, -4.852], [1.96, 5.881, -3.465], [-1.96, 1.96, -3.465], [-1.96, 5.881, -3.465], [-1.96, 9.802, -3.465], [-5.881, 5.881, -3.465], [1.96, 7.841, -2.079], [-1.96, 3.921, -2.079], [-1.96, 7.841, -2.079], [-5.881, 3.921, -2.079], [1.96, 3.921, -2.079], [-3.921, 7.841, -0.693], [0.0, 0.0, -0.693], [0.0, 3.921, -0.693], [0.0, 7.841, -0.693], [-3.921, 3.921, -0.693], [-3.921, 9.802, 0.693], [0.0, 1.96, 0.693], [0.0, 5.881, 0.693], [-3.921, 1.96, 0.693], [-3.921, 5.881, 0.693], [-1.96, 5.881, 2.079], [-1.96, 9.802, 2.079], [-5.881, 5.881, 2.079], [1.96, 5.881, 2.079], [-1.96, 1.96, 2.079], [-1.96, 7.841, 3.465], [-5.881, 3.921, 3.465], [1.96, 3.921, 3.465], [1.96, 7.841, 3.465], [-1.96, 3.921, 3.465], [0.0, 3.921, 4.852], [0.0, 7.841, 4.852], [-3.921, 3.921, 4.852], [-3.921, 7.841, 4.852], [0.0, 0.0, 4.852], [0.074, 5.855, 6.258], [-3.926, 1.937, 6.256], [-4.008, 5.892, 6.218], [-3.76, 9.834, 6.296], [-0.085, 1.966, 6.157], [2.05, 5.87, 7.621], [-1.937, 1.91, 7.635], [-6.102, 6.095, 7.635], [-1.802, 9.795, 7.861], [-1.442, 5.768, 8.158], [-3.55, 7.675, 8.5], [-3.949, 4.17, 8.494], [1.846, 7.789, 8.995], [-1.158, 3.556, 9.234], [-6.53, 4.665, 9.552], [1.555, 4.121, 9.294], [-0.595, 7.463, 9.689], [-4.981, 6.122, 10.692], [3.522, 7.494, 10.814], [-2.846, 3.023, 10.997], [0.433, 5.485, 11.214], [-2.302, 5.834, 11.604], [-1.677, 10.086, 10.907], [0.009, 2.618, 11.7], [1.055, 8.122, 12.002], [-4.793, 8.714, 11.928], [-5.073, 5.762, 13.579], [-3.959, 11.515, 13.627], [-2.854, 3.098, 13.691], [-1.85, 8.394, 13.844], [0.297, 5.355, 13.855], [-2.432, 5.644, 15.722], [-4.675, 8.767, 15.593], [0.959, 8.067, 15.688], [-5.437, 3.261, 15.787], [0.05, 2.54, 15.546], [-2.753, 2.823, 17.611], [-5.084, 6.016, 17.588], [0.333, 5.389, 17.477], [-1.76, 8.325, 17.561], [3.623, 7.713, 17.462], [-2.419, 5.541, 19.542], [-4.636, 8.986, 19.028], [0.856, 7.879, 19.761], [-5.308, 3.24, 19.685], [0.014, 2.549, 19.146]]}, "structure_relaxed_in_r2scan": {"lattice_angstrom": [[3.921, 7.841, 0.0], [-7.841, 3.921, 0.0], [-2.41, 5.233, 37.372]], "species": ["Ge", "Mg", "Mg", "Mg", "Ge", "Mg", "Mg", "Y", "Si", "Ge", "Ge", "Y", "Y", "Y", "Y", "Y", "Si", "Si", "Si", "Si", "Ge", "Ge", "Ge", "Ge", "Ge", "Si", "Si", "Si", "Si", "Si", "Ge", "Ge", "Ge", "Ge", "Ge", "Si", "Si", "Si", "Si", "Si", "Ge", "Ge", "Ge", "Ge", "Ge", "Si", "Si", "Si", "Si", "Si", "Ge", "Ge", "Ge", "Ge", "Ge", "Si", "Si", "Si", "Si", "Si", "Ge", "Ge", "Ge", "Ge", "Ge", "Si", "Si", "Si", "Si", "Si", "Ge", "Ge", "Ge", "Ge", "Ge", "Si", "Si", "Si", "Si", "Si", "Ge", "Ge", "Ge", "Ge", "Ge", "Si", "Si", "Si", "Si", "Si", "Y", "Y", "Ge", "Ge", "Ge", "Ge", "Ge", "Si", "Si", "Si", "Si", "Y", "Y", "Y", "Y", "Y", "Mg", "Mg", "Mg", "Mg", "Mg", "Y", "Y", "Y", "Y", "Y", "Mg", "Mg", "Mg", "Mg", "Mg", "Y", "Y", "Y", "Y", "Y"], "cartesian_positions_angstrom": [[-1.734, 6.36, -17.206], [-5.176, 3.436, -15.963], [-3.684, 9.38, -15.917], [0.188, 2.872, -16.008], [2.22, 7.314, -15.476], [-2.778, 1.639, -16.41], [-2.715, 4.848, -15.133], [-0.614, 7.45, -14.826], [-7.453, 4.058, -14.499], [-3.554, 7.507, -13.987], [-0.232, 4.473, -13.965], [-5.884, 5.942, -13.023], [2.132, 5.844, -12.973], [-2.067, 9.803, -12.652], [-1.794, 1.981, -13.167], [-1.938, 5.905, -12.14], [-3.972, 3.89, -12.033], [0.196, 7.927, -11.998], [-4.026, 7.806, -11.572], [0.201, 3.971, -11.629], [-0.02, 1.756, -10.607], [-3.972, 10.013, -10.475], [0.052, 9.826, -10.44], [-4.051, 5.713, -10.282], [0.163, 6.036, -10.292], [-1.892, 1.982, -9.073], [-1.987, 9.802, -9.092], [-1.952, 5.887, -8.998], [2.068, 5.91, -8.914], [-6.034, 5.848, -9.008], [-1.941, 3.912, -7.642], [-1.972, 7.866, -7.656], [1.976, 7.9, -7.606], [-5.899, 3.89, -7.638], [1.956, 3.897, -7.618], [-0.008, 7.849, -6.251], [-3.919, 3.921, -6.259], [-3.918, 7.836, -6.242], [0.006, -0.0, -6.225], [-0.0, 3.922, -6.233], [-3.921, 1.96, -4.852], [-3.921, 5.881, -4.852], [-3.921, 9.802, -4.852], [0.0, 1.96, -4.852], [0.0, 5.881, -4.852], [1.96, 5.881, -3.465], [-1.96, 1.96, -3.465], [-1.96, 5.881, -3.465], [-1.96, 9.802, -3.465], [-5.881, 5.881, -3.465], [1.96, 7.841, -2.079], [-1.96, 3.921, -2.079], [-1.96, 7.841, -2.079], [-5.881, 3.921, -2.079], [1.96, 3.921, -2.079], [-3.921, 7.841, -0.693], [0.0, 0.0, -0.693], [0.0, 3.921, -0.693], [0.0, 7.841, -0.693], [-3.921, 3.921, -0.693], [-3.921, 9.802, 0.693], [0.0, 1.96, 0.693], [0.0, 5.881, 0.693], [-3.921, 1.96, 0.693], [-3.921, 5.881, 0.693], [-1.96, 5.881, 2.079], [-1.96, 9.802, 2.079], [-5.881, 5.881, 2.079], [1.96, 5.881, 2.079], [-1.96, 1.96, 2.079], [-1.96, 7.841, 3.465], [-5.881, 3.921, 3.465], [1.96, 3.921, 3.465], [1.96, 7.841, 3.465], [-1.96, 3.921, 3.465], [0.0, 3.921, 4.852], [0.0, 7.841, 4.852], [-3.921, 3.921, 4.852], [-3.921, 7.841, 4.852], [0.0, 0.0, 4.852], [0.072, 5.858, 6.273], [-3.938, 1.933, 6.255], [-4.054, 5.894, 6.201], [-3.764, 9.838, 6.289], [-0.091, 1.961, 6.175], [2.058, 5.892, 7.616], [-1.954, 1.933, 7.648], [-6.14, 6.073, 7.683], [-1.824, 9.788, 7.817], [-1.424, 5.779, 8.184], [-3.542, 7.646, 8.466], [-3.946, 4.172, 8.478], [1.851, 7.804, 8.983], [-1.134, 3.603, 9.25], [-6.479, 4.641, 9.622], [1.585, 4.12, 9.295], [-0.543, 7.41, 9.724], [-4.95, 6.16, 10.684], [3.522, 7.451, 10.792], [-2.857, 3.054, 11.016], [0.453, 5.467, 11.162], [-2.273, 5.848, 11.653], [-1.667, 10.0, 10.827], [0.008, 2.608, 11.748], [1.076, 8.131, 12.013], [-4.765, 8.696, 11.945], [-5.043, 5.786, 13.626], [-3.96, 11.512, 13.621], [-2.822, 3.133, 13.714], [-1.835, 8.416, 13.86], [0.298, 5.374, 13.846], [-2.403, 5.696, 15.712], [-4.674, 8.764, 15.569], [0.994, 8.065, 15.68], [-5.446, 3.264, 15.762], [0.06, 2.555, 15.515], [-2.734, 2.879, 17.511], [-5.06, 6.048, 17.541], [0.323, 5.351, 17.405], [-1.784, 8.358, 17.52], [3.649, 7.681, 17.403], [-2.38, 5.577, 19.522], [-4.659, 8.994, 19.007], [0.867, 7.872, 19.581], [-5.276, 3.286, 19.559], [0.005, 2.522, 19.052]]}}], "notes_on_the_results": {"notes": ["in all of its cells the two crystals have mixed, so the interface isn't abrupt: the barrier there is that of the mixed layer found, and not of the contact's own crystal and face, and the interface energy includes the heat of that reaction, as far as this thin cell and short search let it go", "the search could add or remove atoms at the chemical potentials given, as if from a reservoir, and the interface energy includes what that gained; had the two crystals been their only source, with pure elements left over, the same cells would give −1.05 J/m², or less if those elements reacted in turn"]}, "run_times": ["structure search with the learned potential PET-MAD, 4 runs (98 to 130 atoms): 403 to 646 s each on 16 vCPUs (AMD EPYC, Intel Xeon).", "r²SCAN relaxation in our DFT code, 4 runs (98 to 130 atoms): 52 to 158 s each on 16 vCPUs (AMD EPYC).", "r²SCAN single point in our DFT code (130 atoms): 551 s on 16 vCPUs (Intel Xeon).", "r²SCAN single point in our DFT code, 3 runs (98 to 126 atoms): 101 to 223 s each on 16 vCPUs (AMD EPYC, Intel Xeon)."]}